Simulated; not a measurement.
{"step": "SiHCl3* → SiHCl2* + Cl*", "covered_by": "O*, 22 in the cell, or 16.3 a nm²", "face": "Mo₃Si(110)", "about": "Part of a network of reactions for the thermal atomic layer deposition of Mo3Si on itself. The slab was cut from the crystal at rev-vdW-DF2's lattice (a = 4.891 Å), and is 6.7 Å thick, with its lowest 44% of atoms held and Si outermost. In rev-vdW-DF2 it had the lowest surface energy of 15 endings of 5 low-index faces that aren't polar, each in its smallest cell, at chemical potentials midway between those of the film's equilibria with its two neighbouring solids. In rev-vdW-DF2's tests of this slab with Cl, CO and an adatom, a finer k-mesh than the energies' moved an energy of adsorption by up to 0.008 eV (0.5%), a wider cell (where the site was the same) by 0.005 eV (0.3%), and more held layers by 0.05 eV (3.1%), where the percentages are of those energies' mean size.", "method": "Plane-wave PAW DFT in our DFT code. rev-vdW-DF2 made the structures and vibrations, from starts that learned potentials proposed, and r²SCAN+rVV10, optB88-vdW and RPBE are single points on those structures. optB88-vdW is close kin to rev-vdW-DF2, so their agreement shows little. RPBE has no dispersion, so it binds large fragments too weakly, to the slab and to each other. A star marks what is adsorbed. Energies are electronic, with no zero-point energy unless they say so. PET-MAD ran with D3 dispersion. The slab is Mo48Si24, with its lowest 32 atoms held, in a cell of 1.35 nm² by 25 Å, with a dipole correction. Its k-mesh is 2×2 shifted for structures and 3×3 shifted for energies, which are extrapolated from a Gaussian smearing of 0.2 eV. Each energy had a search for lower electronic states. rev-vdW-DF2's also tested for a magnet, and the other methods have spin only where it found one. In a bond or a structure the slab's atoms are marked (s) and the layer's (l), and z is from the slab's highest atom under the layer alone. Atoms count as bonded within 1.22 times the sum of their covalent radii plus 0.1 Å, and hollows of different stacking aren't told apart. Wavenumbers are with the slab held still, so by the reduced mass the stretch of a bond to one of its atoms is too low, by up to about half where that atom is much the lighter. The layer is held still too, so the stretch of a heavy atom's bond to one of its light atoms can be several times too low. The layer's copies are spectators, and whatever the equation names is added to them. Every structure has that same count, which stay whole on the slab but are arranged anew, and its energy is taken against the layer alone, as its own search arranged it, which needn't be the lowest way. What is added can squeeze the spectators into the rest of a small cell, which can cost more than on a wide face at this coverage. Only a metal atom that is added, bare or in a complex, may bond to spectators, and not if one of its ligands is their like. Any other bond to one counts as another species, and so as another step. Whether such a layer would form, or last at a process's temperature, isn't tested here. Each reactant and product is at its lowest found, in a cell of its own with the whole layer. But SiHCl3* was sought by landing the free molecule, so a lower form may lie behind a barrier. A path may pass through such a form, and the values still count from the given one.", "the_layer_alone_in_rev-vdW-DF2": {"copies_by_their_bonds": {"O to 2 Mo and 1 Si": 15, "O to 1 Mo and 1 Si": 4, "O to 2 Si": 2, "O to 3 Mo and 1 Si": 1}, "copies_under_a_slab_atom": 1, "it_rebuilds_the_face": "It moves atoms of the slab by up to about 1.4 Å."}, "search": "The learned potential PET-MAD began 36 scans and 80 guesses with the bonds half made, tried tops in 96 further arrangements of the spectators, and refined the lowest.", "known_errors": ["Against 15 barriers of small molecules on Ru, Rh, Ir and NiAl, derived from measurements (three are those of functionals that match molecular beams, one of them RPBE), the mean absolute error was 0.41 eV (46% of the mean size) in rev-vdW-DF2, 0.50 (55%) in r²SCAN+rVV10, 0.35 (39%) in optB88-vdW and 0.16 (18%) in RPBE. On average rev-vdW-DF2 put the 7 from the gas 0.56 eV (77%) too low, the 5 splittings on the surface 0.29 eV (31%) too low and the 3 recombinations 0.28 eV (22%) too high. In rev-vdW-DF2, 29 differences between them of over 0.2 eV (0.87 on average) were 58% off, and 86% had the right sign. So rev-vdW-DF2 missed our pass mark (0.2 eV and 25%, with differences under 50% off and 85% right in sign). RPBE met it. Trends between faces are barely tested. No measured case had a halogen, a precursor or a large ligand, or was on Mo or a silicide.", "That check is of clean faces. Among spectators only two values were checked, water's binding among O on Ru and CO's barrier to burning among O on Rh (with 0.44 of a layer, against the measured 0.5), and the mean absolute error was 0.18 eV (20% of the mean size) in rev-vdW-DF2, 0.33 (37%) in r²SCAN+rVV10, 0.18 (21%) in optB88-vdW and 0.27 (30%) in RPBE. These are too few for a pass.", "A lower arrangement may exist. A fragment that is no step's reactant has seldom had such a start.", "Of 161 random states and tops on covered faces, a search twice as long from another seed found one lower by over 0.1 eV for 29 (18%), by 1.12 eV at most, and only a higher one for 25. It found one for 1 of the 2 that had none.", "In 14 random cases with no spin in the narrower cells, VASP's r²SCAN+rVV10 gave the saddles' heights over their two ends within 0.008 eV of this program's on average (1.0% of their mean size), and 0.04 eV at worst."], "outcome": "Its barrier is unknown, which doesn't show that the step is slow. The search with the potential found no path from these reactants to these products. That may mean that the layer leaves it no room or reacts with it, or only that the search failed.", "notes": ["SiHCl3* is bound differently on the clean face (H to 1 Mo), so the two faces' values are of unlike states."], "notes_on_the_results": {"doubts": ["SiHCl3*, with the layer, moves an atom of the slab by about 1.68 Å, so it doesn't simply lie on the face as that was cut."]}, "run_times": ["a search for a fragment's layers with the learned potential PET-MAD (104 atoms): 3,660 s on 16 vCPUs (AMD EPYC).", "anneals by molecular dynamics, and relaxations with a learned potential, and not DFT (94 atoms): 89 s on one shared H100.", "relaxations with a learned potential, and not DFT (94 atoms): 2 s on one shared H100.", "rev-vdW-DF2 relaxation of a slab in our DFT code, 4 runs (94 atoms): 78 to 118 s each on 16 vCPUs (AMD EPYC).", "rev-vdW-DF2 single point on a slab in our DFT code, with a search for lower electronic states (94 atoms): 411 s on 16 vCPUs (AMD EPYC).", "a search for a fragment's poses with the learned potential PET-MAD (77 atoms): 608 s on 16 vCPUs (AMD EPYC).", "a search for a step's saddles with the learned potential PET-MAD, 2 runs (77 to 99 atoms): 1,051 to 4,703 s each on 16 vCPUs (AMD EPYC).", "a search for a fragment's poses among spectators with the learned potential PET-MAD (99 atoms): 1,302 s on 16 vCPUs (Intel Xeon)."]}